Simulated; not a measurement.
{"formula": "Mg3Zn3Al8", "space_group": "Immm", "property": "orbital make-up of the electronic states", "method": {"name": "r²SCAN, with Löwdin's projections of the states", "program": "our DFT code", "known_error": "In our tests on 61 crystals, our DFT code and VASP agreed within 0.05 eV on a centre and 1 point on a share nine times in ten, but another choice of orbitals often changes a share by 10 to 60% of itself, and typically moves a centre by 0.1 eV, or by 0.3 for an early metal's d and 0.7 for a metal's p."}, "notes": ["Our DFT code projects the states on free atoms' orbitals, made orthogonal by Löwdin's method, and our own script averages over energy, so counts and shares are approximate.", "A shell's centre is the mean energy of the middle 80% of its filled states, over all its element's atoms, and its marks are the means around their 10% and 90% points. Its count includes its share of the bonds, so a formally empty shell has one too.", "In our tests against measurement (in arXiv:1505.05245 and arXiv:2007.11150), r²SCAN put the d states of Zn and Cd 1.6 to 3.2 eV too high.", "Energies are from the Fermi level, and states are counted down to −17 eV. A shell may have gaps between its marks, so its centre is a mean and needn't be a level. Weight in a distant band can pull a mark far out, and the centre too.", "Densities of states are of both spins, and are converged to about 5%, except beside narrow peaks and in dips. Those at the Fermi level are averaged over about 0.1 eV, so beside a steep edge they take in its tail."], "caution": "Some of these results are doubtful; see the notes after them.", "values": {"filled_shells": {"Zn 3d": {"electrons_per_atom": 9.9, "centre_eV": -8.03, "lower_mark_eV": -8.4, "upper_mark_eV": -7.6}, "Al 3p": {"electrons_per_atom": 2.6, "centre_eV": -3.72, "lower_mark_eV": -7.9, "upper_mark_eV": -0.8}}, "states_at_the_fermi_level_per_eV_per_atom": 0.31, "mean_states_per_eV_per_atom_in_ranges_from_the_fermi_level": {"−1.5 to 0 eV": 0.31, "−0.3 to 0 eV": 0.32, "0 to 0.3 eV": 0.32, "0 to 1.5 eV": 0.37}, "shares_at_the_fermi_level_percent": {"Al 3p": 52, "Zn 3d": 1, "the rest": 48}, "states_at_the_fermi_level_per_eV_per_atom_of_its_element": {"Zn 3d": 0.012, "Al 3p": 0.28}}, "structure": {"cell": {"a": 4.204, "b": 10.143, "c": 11.575}, "sites": [["Mg", "2a", 0, 0, 0], ["Mg", "4i", 0, 0, 0.2867], ["Zn", "2d", 0.5, 0, 0.5], ["Zn", "4h", 0, 0.1605, 0.5], ["Al", "8l", 0, 0.2914, 0.1469], ["Al", "8l", 0, 0.371, 0.3664]], "relaxed_in": "r²SCAN", "starting_structure": "a guess, made by putting other elements into a known structure and scaling its cell"}, "ground_state": {"method": "r²SCAN", "program": "our DFT code", "energy_above_hull_meV_per_atom": 102, "magnetic_order": "none"}, "notes_on_the_results": {"notes": ["Within 1.5 eV of the Fermi level the density of states, per eV and atom and averaged over about 0.1 eV, is highest (0.40) at the upper end of that range. Within 1.5 eV of the Fermi level it is lowest (0.29) at −1.00 eV.", "The rest of the states lies in shells that aren't named, such as most elements' outer s, or in no orbital, as between the atoms. At the Fermi level it is so large that the named shells are a poor description. Most metals' empty p shells aren't projected on, so their neighbours' counts and shares take in part of that weight."]}, "run_times": {"this_property": ["Our DFT code, r²SCAN single point with density of states (14 atoms, 9×9×9 k-mesh, 17×17×17 k-mesh for the density of states): 68 s on 16 vCPUs (AMD EPYC)."]}}